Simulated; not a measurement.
{"formula": "Ag2Mn3Br8", "space_group": "R-3m", "property": "relaxed structure and formation energy", "method": {"name": "r²SCAN+U+rVV10 (U = 1.7 eV on Mn)", "program": "dft", "known_error": "On oxides and halides with a U in our tests, it missed measured formation enthalpies by 0.03 eV per atom and volumes by 2% on average. Its competing phases and elements may have used any of our builds. Put on one zero, their energies agreed within 0.13 meV per atom in nine of ten, but about one magnetic run in fifty ended in another state."}, "notes": ["A learned potential took the relaxation's first steps, and DFT finished it. No distortion of lower symmetry was looked for, except any that an order of spins or orbitals brings, so the crystal may be unstable against one.", "The hull is built from a list of measured and predicted phases of these elements, in the same method. Most of those were relaxed by a learned potential and then loosely by DFT, which in a few left the potential's cell as it was.", "The energies of the metals with a U, and of O₂, F₂ and Cl₂, each have a shift that is fitted to measured formation enthalpies.", "A label such as Br1 counts that element's sites, in the structure's order.", "The formation energy is relative to fcc Ag, Mn's fitted energy and solid Br₂.", "Our list of phases has no other structure of this formula, so none was compared.", "Its gap is called direct or indirect in the zone of the magnetic cell, which is twice as large as the crystal's primitive cell and folds its bands.", "In our tests on five chlorides and bromides, the gap in r²SCAN with a U was up to 1.5 eV too narrow.", "r²SCAN+U+rVV10 can choose the wrong magnetic order, or give one to a crystal that really has none."], "values": {"formation_energy_eV_per_atom": -0.972, "energy_above_hull_meV_per_atom": 34, "band_gap_eV": 2.92, "gap_is_direct": true, "least_direct_gap_eV": 2.92, "density_g_per_cm3": 4.86, "volume_Å3_per_atom": 26.81, "magnetic_order": "antiferromagnetic", "kind_of_order_is_decided_in_this_method": true, "net_moment_μB_per_formula_unit": 0.0, "dimensions_of_bonding": 3, "is_polar": false, "nearest_neighbours_Å": {"Mn–Br": 2.69, "Ag–Br": 2.89}, "neighbours": {"Ag": "6 Br at 2.89 Å [AgBr₆ trigonal prism]", "Mn": "6 Br at 2.69 Å [MnBr₆ octahedron]", "Br1": "3 Mn at 2.69 Å", "Br2": "2 Mn at 2.69 Å and 2 Ag at 2.89 Å"}, "shortest_distances_of_other_pairs_Å": {"Mn–Mn": 3.86}, "lowest_mixture_of_other_formulas": [{"formula": "MnBr2", "space_group": "P-3m1", "share_of_atoms": 0.692, "formation_energy_eV_per_atom": -1.259, "structure_is_from": "the Materials Project"}, {"formula": "AgBr", "space_group": "Fm-3m", "share_of_atoms": 0.308, "formation_energy_eV_per_atom": -0.436, "structure_is_from": "the Materials Project"}], "energy_above_that_mixture_meV_per_atom": 34}, "structure": {"cell": {"a": 7.713, "c": 20.293}, "sites": [["Ag", "6c", 0, 0, 0.3362], ["Mn", "9d", 0.5, 0, 0.5], ["Br", "6c", 0, 0, 0.0919], ["Br", "18h", 0.1632, 0.8368, 0.2426]], "relaxed_in": "r²SCAN+U+rVV10 (U = 1.7 eV on Mn)", "before_relaxation": {"source": "a calculated one, made by putting other elements into a structure from the Materials Project or the Crystallography Open Database and relaxing it with the learned potential PET-OMat", "space_group": "R-3m", "cell": {"a": 7.823, "c": 20.554}, "sites": [["Ag", "6c", 0, 0, 0.3387], ["Mn", "9d", 0.5, 0, 0.5], ["Br", "6c", 0, 0, 0.0945], ["Br", "18h", 0.1604, 0.8396, 0.242]]}}, "notes_on_the_results": {"notes": ["Through its 6 Br, Ag shares edges with 3 Ag and 3 Mn, and corners with 6 Mn. Through its 6 Br, Mn shares edges with 2 Ag and 4 Mn, and corners with 4 Ag.", "Occupations of the d shells' natural orbitals, out of 1 for each spin, with U = 1.7 eV on Mn: Mn, majority 1.00 × 5 and minority 0.10 × 2, 0.02 × 3."]}, "run_times": {"relaxation_and_ground_state": ["The learned potential PET-OMat, first guess at the structure, which DFT may not use (13 atoms): 8 s on 4 vCPUs (Intel Xeon).", "r²SCAN+U+rVV10 single point, 5 runs (spin-polarised): from 15 s (13 atoms, 3×3×3 k-mesh) to 43 s (26 atoms, 16 k-points, light settings) on 4 vCPUs (Intel Xeon), summing to 2.0 min.", "r²SCAN+U+rVV10 single point, 6 runs (spin-polarised): from 7 s to 24 s (both of those: 13 atoms, 128 k-points) on 16 vCPUs, summing to 82 s.", "r²SCAN+U+rVV10 relaxation (13 atoms, 3×3×3 k-mesh, spin-polarised, 5 steps): 27 s on 16 vCPUs (AMD EPYC).", "r²SCAN+U+rVV10 single point with band energies, 2 runs (26 atoms, 64 k-points, spin-polarised): 20 s (bands at 30 k-points) and 22 s (bands at 10 k-points) on 16 vCPUs (AMD EPYC).", "Together these used 49 vCPU-minutes."]}}